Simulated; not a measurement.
{"formula": "AgCoF3", "space_group": "R-3c", "property": "surface energy and band edges", "of": {"face": "(1 1 -2 0)", "termination": "2 F, with F at 0.73 Å beneath it as cut"}, "method": {"name": "r²SCAN+U (U = 2.3 eV on Co) on a slab, with HSE06 for the band edges that are marked so", "program": "dft", "known_error": "Magnets with a gap are untested, and on ten faces of other crystals ionisation energies were on average 0.8 eV too low in r²SCAN and 0.4 eV off in HSE06, and up to 1.7 and 1.1 too low. No slab in those tests had a U."}, "notes": ["The slab was started in the crystal's magnetic order, and no other was tried at the face.", "The moments are sizes, for each element's outermost atoms, however deep those lie. Each is within a sphere whose radius is about 0.4 of its atom's shortest bond, so a change in that bond at the face changes the value by that alone.", "In the slab's middle, the orbitals that have a U started from the crystal's own filling. Near its faces they went on from a thinner slab's, which had started from that too. The free atoms were slightly shaken. The outer ions' other fillings weren't searched, and one may lie lower.", "The slab is bare and stoichiometric. A learned potential (PET-OMat) chose its cut and starting positions, from which r²SCAN+U relaxed it, with its middle held. A reconstruction may have been missed.", "The remaining notes are on the crystal's structure and ground state.", "In our tests on five chlorides and bromides, the gap in r²SCAN with a U was up to 1.5 eV too narrow. We have tested no fluoride, whose gap may be several eV too narrow.", "r²SCAN+U can choose the wrong magnetic order, or give one to a crystal that really has none."], "caution": "Some of these results are doubtful; see the notes after them.", "values": {"surface_energy_J_per_m2": 0.62, "ionisation_energy_eV": 6.52, "electron_affinity_eV": 4.48, "ionisation_energy_hse06_eV": 7.03, "electron_affinity_hse06_eV": 4.0, "gap_at_face_eV": 2.03, "tensile_surface_stress_averaged_over_directions_N_per_m": 0.8, "outer_atoms_move_out_from_slab_middle_A": {"F": -0.28}, "moment_within_spheres_of_topmost_atoms_μB": {"Co": 2.56}, "their_moment_within_spheres_in_the_crystal_μB": {"Co": 2.64}}, "structure": {"cell": {"a": 5.689, "c": 13.441}, "sites": [["Ag", "6a", 0, 0, 0.25], ["Co", "6b", 0, 0, 0], ["F", "18e", 0.4185, 0, 0.25]], "relaxed_in": "r²SCAN+U (U = 2.3 eV on Co)", "starting_structure": "a calculated one from the Alexandria database", "slab": {"atoms": 60, "thickness_A": 17.1, "surface_cell": {"a": 5.56, "b": 7.95, "gamma": 92.0}}}, "ground_state": {"method": "r²SCAN+U", "program": "dft", "energy_above_hull_meV_per_atom": 0, "magnetic_order": "antiferromagnetic"}, "notes_on_the_results": {"notes": ["In HSE06 the crystal and the slab may have their open shells in different states, so its band edges are less sure.", "The surface stress isn't converged with thickness: a thinner slab gives 0.5 N/m.", "The cut breaks 9.1 Co–F (2.04 Å) and 4.5 Ag–F (2.38 Å) bonds per nm², besides 9.1 Ag–F (2.82 Å) contacts, for the two new faces together."]}, "run_times": {"this_property": ["The learned potential PET-OMat, first guess at the structure, which DFT may not use (10 atoms): 9 s on 4 vCPUs (Intel Xeon).", "The learned potential PET-OMat, screening and relaxations of candidate slabs, 3 runs (at most 96 atoms): from 2.0 min (1 face) to 2.8 min (13 faces) on 16 vCPUs, summing to 6.9 min.", "r²SCAN+U relaxation in a fixed cell, 9 runs (spin-polarised): from 17 s (10 atoms, 112 k-points, 5 steps) to 2.5 min (60 atoms, 9 k-points, cell with vacuum, 6 steps) on 16 vCPUs (AMD EPYC), summing to 12 min.", "r²SCAN+U single point, 3 runs (10 atoms, spin-polarised): from 16 s to 30 s (both of those: 108 k-points) on 4 vCPUs, summing to 73 s.", "r²SCAN+U single point, 10 runs (spin-polarised, cell with vacuum): from 19 s (30 atoms, 9 k-points) to 86 s (60 atoms, 12 k-points) on 16 vCPUs (AMD EPYC), summing to 8.6 min.", "r²SCAN+U single point with band energies, 3 runs (spin-polarised, cell with vacuum): from 2.5 min (50 atoms, 16 k-points, bands at 38 k-points) to 2.8 min (60 atoms, 12 k-points, bands at 29 k-points) on 16 vCPUs (AMD EPYC), summing to 8.0 min.", "r²SCAN+U single point with band energies (10 atoms, 4×4×4 k-mesh, bands at 1 k-point, spin-polarised): 5 s on 4 vCPUs (AMD EPYC).", "HSE06 single point (10 atoms, 4×4×4 k-mesh, spin-polarised): 27 s on 16 vCPUs (AMD EPYC).", "HSE06 single point, 3 runs (spin-polarised, cell with vacuum): from 69 min (30 atoms, 9 k-points) to 78 min (40 atoms, 6 k-points) on 16 vCPUs (AMD EPYC), summing to 3.6 h.", "Together these used 68 vCPU-hours.", "These runs were for 3 cuts of its faces together."]}}